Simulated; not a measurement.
{"formula": "Sc2CF2", "space_group": "R-3m", "property": "phonon spectrum", "method": {"name": "harmonic phonons by finite displacements in r²SCAN+rVV10", "program": "The DFT code for the forces and phonopy 4.13 for the interpolation, with our own scripts for the force constants and sums", "known_error": "In our tests of r²SCAN on insulators without moments, the highest optical frequency at Γ, without any longitudinal shift, was typically 1.3% from the measured one (91 crystals) and the entropy at 298 K 1.2% (62), with nine in ten within about 6 and 4%, but one soft polar mode was 30% too low."}, "notes": ["The force constants are from frozen waves at 8 distinct wavevectors, on a superlattice that is at least 13 Å across.", "The LO–TO splitting is from Born charges and ε∞ found by perturbation theory with r²SCAN.", "The optical frequencies at Γ are without the shift of the longitudinal modes.", "The sums over the modes are given whether or not the crystal survives to each temperature, and leave out anharmonicity and thermal expansion.", "An instability between the calculated wavevectors could be missed, as could a weak one to a uniform strain.", "The Debye temperature is that of a Debye spectrum with the same mean frequency, and can lie far from the usual one, which rests on the sound waves.", "Wavevectors q are in the reciprocal axes of the conventional cell.", "The remaining notes are on the crystal's structure and ground state.", "The gap in r²SCAN+rVV10 is typically 20 to 30% too narrow, by our tests."], "caution": "Some of these results are doubtful; see the notes after them.", "structure": {"cell": {"a": 3.26, "c": 21.147}, "sites": [["Sc", "6c", 0, 0, 0.3931], ["C", "3a", 0, 0, 0], ["F", "6c", 0, 0, 0.2204]], "relaxed_in": "r²SCAN+rVV10", "starting_structure": "a calculated one from the Alexandria database"}, "values": {"has_imaginary_modes": false, "highest_frequency_cm-1": 721, "optical_frequencies_at_gamma_cm-1": [175, 175, 248, 248, 282, 285, 285, 332, 443, 443, 488, 684], "highest_longitudinal_frequency_at_gamma_cm-1": 720, "frequencies_at_zone_boundary_cm-1": {"q = (0, 0, 3/2)": [29, 29, 58, 172, 172, 255, 255, 270, 278, 278, 432, 443, 443, 485, 721], "q = (0, 1/2, 1)": [201, 210, 221, 234, 254, 270, 272, 286, 299, 321, 368, 431, 460, 543, 671], "q = (1/2, 0, 1/2)": [205, 214, 220, 228, 262, 267, 279, 282, 295, 318, 349, 447, 460, 543, 672]}, "dispersion_cm-1": {"(ζ, 0, 0)": {"ζ = 0": [0, 0, 0, 175, 175, 248, 282, 285, 285, 316, 332, 443, 488, 684, 685], "ζ = 3/8*": [173, 182, 211, 246, 257, 265, 274, 275, 284, 330, 368, 418, 463, 567, 673], "ζ = 3/4": [115, 143, 190, 212, 246, 259, 263, 272, 273, 327, 369, 415, 460, 624, 681], "ζ = 9/8*": [49, 82, 129, 179, 203, 254, 260, 275, 278, 307, 385, 443, 448, 650, 683], "ζ = 3/2": [201, 210, 221, 234, 254, 270, 272, 286, 299, 321, 368, 431, 460, 543, 671]}, "(ζ, ζ, 0)": {"ζ = 0": [0, 0, 0, 175, 175, 248, 282, 285, 285, 316, 332, 443, 488, 684, 685], "ζ = 1/6*": [122, 166, 209, 240, 247, 254, 258, 273, 281, 352, 358, 404, 482, 608, 668], "ζ = 1/4": [193, 217, 246, 254, 259, 268, 284, 284, 286, 335, 355, 393, 532, 564, 650], "ζ = 1/3*": [227, 236, 240, 261, 269, 275, 284, 289, 293, 352, 352, 371, 523, 619, 620], "ζ = 1/2": [201, 210, 221, 234, 254, 270, 272, 286, 299, 321, 368, 431, 460, 543, 671]}, "(0, 0, ζ)": {"ζ = 0": [0, 0, 0, 175, 175, 248, 248, 282, 285, 285, 424, 443, 443, 488, 721], "ζ = 3/8*": [11, 11, 22, 175, 175, 249, 249, 280, 284, 284, 425, 443, 443, 488, 721], "ζ = 3/4*": [21, 21, 40, 174, 174, 251, 251, 276, 282, 282, 428, 443, 443, 487, 721], "ζ = 9/8*": [27, 27, 53, 173, 173, 254, 254, 272, 279, 279, 430, 443, 443, 485, 721], "ζ = 3/2": [29, 29, 58, 172, 172, 255, 255, 270, 278, 278, 432, 443, 443, 485, 721]}}, "density_of_states": {"bin_width_cm-1": 40, "percent_of_modes": [0, 1, 2, 3, 7, 12, 28, 10, 8, 5, 5, 4, 2, 3, 3, 2, 6, 1]}, "mean_frequency_cm-1": 331, "mean_frequency_by_element_cm-1": {"Sc": 272, "C": 554, "F": 278}, "debye_temperature_of_the_mean_frequency_K": 635, "widest_gap_cm-1": 0, "zero_point_energy_meV_per_atom": 61.5, "vibrational_free_energy_meV_per_atom": {"50 K": 61, "100 K": 61, "200 K": 53, "298 K": 38, "600 K": -46, "1000 K": -215}, "vibrational_entropy_J_per_K_mol_atoms": {"50 K": 0.5, "100 K": 3.2, "200 K": 11.3, "298 K": 18.5, "600 K": 33.9, "1000 K": 46.2}, "isochoric_heat_capacity_J_per_K_mol_atoms": {"50 K": 1.4, "100 K": 7.2, "200 K": 16.1, "298 K": 20.0, "600 K": 23.5, "1000 K": 24.4}, "isochoric_specific_heat_at_298_K_J_per_g_K": 0.713, "mean_on_site_force_constant_N_per_m": {"Sc": 223, "C": 228, "F": 92}, "rms_displacement_along_one_axis_at_298_K_Å": null, "rms_displacement_along_one_axis_at_0_K_Å": null, "rms_displacement_by_axis_at_298_K_Å": null}, "ground_state": {"method": "r²SCAN+rVV10", "program": "dft", "energy_above_hull_meV_per_atom": 21, "magnetic_order": "none"}, "notes_on_the_results": {"notes": ["No mode is imaginary at the wavevectors that were calculated. Between them the interpolation dips to 9i cm⁻¹ in a few modes, which is probably its own error.", "The zone's boundary is listed only where a wave doubles the cell. The softest mode there has 67% of its kinetic energy on Sc and 24% on F, and moves the atoms mostly perpendicular to c.", "The spectrum has no gap wider than 6 cm⁻¹.", "The displacements are unsettled and may be far off, and the sums at 50 to 200 K are less sure than the rest, since they rest on the longest waves, which the interpolation makes too soft.", "The dispersion's lines are in the reciprocal axes of the conventional cell, and run from Γ up to the wave that doubles the primitive cell. A point with * is interpolated, which is least sure for the lowest branches, and can make a real mode imaginary. At ζ = 0 the longitudinal modes have their shift for that direction. Here the interpolation may well make the lowest modes too soft.", "The remaining notes are on the crystal's structure and ground state.", "The crystal's relaxation began in space group C2/m with 5 atoms in the primitive cell, and ended within 0.03 Å of the higher symmetry of space group R-3m.", "The crystal lies 21 meV per atom above another structure of this formula, one from our own calculations in space group P-3m1."]}, "run_times": {"this_property": ["r²SCAN+rVV10 single point, 7 runs (5 atoms, 512 k-points): 4 to 9 s each on 4 vCPUs (AMD EPYC), summing to 54 s.", "r²SCAN+rVV10 single point, 33 runs: from 5 s (10 atoms, 256 k-points) to 63 s (20 atoms, 128 k-points) on 16 vCPUs, summing to 8.2 min.", "r²SCAN DFPT permittivity and Born charges with their ground state (5 atoms, 256 k-points, 12×12×12 k-mesh for the density and further k-points of its own for the field's response): 37 s on 16 vCPUs (Intel Xeon).", "phonopy, phonon spectrum and thermal properties from given force constants (5 atoms): 2 s on 4 vCPUs (Intel Xeon).", "phonopy, phonon density of states from given force constants (5 atoms): 2 s on 4 vCPUs (Intel Xeon).", "phonopy, phonon dispersion from given force constants (5 atoms): 2 s on 4 vCPUs (Intel Xeon).", "Together these used 2.4 vCPU-hours."]}}